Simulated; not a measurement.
{"material": "amorphous Nb₆₁Ti₃₉ oxide", "family": "optical oxide films and glasses", "design": {"base": "Ti", "second": "Nb", "second_percent": 61, "third": null, "third_percent": 0, "fourth": null, "fourth_percent": 0}, "nominal_atomic_percent": {"Nb": 18.46, "O": 69.74, "Ti": 11.8}, "method": "One cell of this glass, which learned potentials quenched from the melt and DFT then relaxed. One cell's values scatter about the glass's. Springs kept the hot anions from pairing. So fast a quench leaves more disorder than a real glass has, and the composition may really crystallise or unmix. VASP then calculated the cells in r²SCAN+rVV10 at one k-point, without spin. A cell counts as relaxed if no force is over 0.15 eV/Å. A learned potential proposes how the ions follow a strain or a field, and directions in which it slides are pinned. That can leave one cell's modulus a fifth too high. The moduli are Voigt's averages, an upper bound. Neighbours are counted within 1.32 times the cation's usual distance to its three nearest anions, and their means are over the cations. The mean bond length averages each kind of bond's median. The formation energy is from the elements' crystals and molecules, whose runs had their own cutoff and k-meshes, with no correction. The electrons' responses are plain r²SCAN's. The spectrum is of independent electrons on a finer mesh, with the empty bands raised by HSE06's shift. Tauc's line is fitted where α is 30,000 to 200,000 per cm, and no gap is given where it ends well below the cells' lowest transitions. The index is at 633 nm, from ε∞ in a finite field, with that spectrum's dispersion.", "check_against_measurements": {"summary": "Against measurements on dense films and bulk glasses of oxides and oxynitrides, this method's mean error, and its root-mean-square error in a change, were: density 1% low and 5% (45 cases); Young's modulus 18% low and 21% (29 cases); index 1% high and 3% (34 cases); dielectric constant κ 3% low and 37% (76 cases); Tauc gap 13% low and 23% (31 cases, and 1 with no value). Over amorphous materials of all sorts, they were 1% high and 2% for 50 bond lengths, and 1% high and 13% for 53 coordination numbers. No formation energy or thermal conductivity was compared.", "properties": {"density": {"bar": "met", "least_change_taken_as_resolved": "12%"}, "Young's modulus": {"bar": "missed, with an error in a change of 21% (23% among films), against a bar of 11% and 64% for predicting no change", "least_change_taken_as_resolved": "26%"}, "refractive index": {"bar": "missed, with an error in a change of 4.1% among films, against a bar of 3.5% and 19% for predicting no change", "least_change_taken_as_resolved": "7%"}, "dielectric constant κ": {"bar": "missed, with an error in a change of 37% (45% among films), against a bar of 15% and 90% for predicting no change", "least_change_taken_as_resolved": "57%"}, "Tauc gap": {"bar": "missed, with an error in a change of 23%, against a bar of 9% and 39% for predicting no change", "least_change_taken_as_resolved": "26%"}, "mean bond length": {"bar": "missed, with an error in a change of 2.7% among films, against a bar of 2% and 22% for predicting no change", "least_change_taken_as_resolved": "4%"}, "mean coordination number": {"bar": "missed, with an error in a change of 13% (15% among films), against a bar of 10% and 69% for predicting no change", "least_change_taken_as_resolved": "17%"}}}, "atoms_in_the_cell": {"Nb": 18, "O": 67, "Ti": 11}, "density_g_per_cm3": 4.343, "mean_coordination": 5.586, "mean_bond_length_angstrom": 1.951, "formation_energy_ev_per_atom": -2.988, "failures": ["It gave no elastic constants. They came out unstable, which this method's noise can cause."], "structure_from_the_learned_potential": {"cubic_cell_side_angstrom": 10.766, "positions_angstrom": {"Nb": [[0.362, 4.737, 10.487], [4.128, 3.171, 1.448], [9.011, 7.328, 4.076], [3.93, 9.22, 7.98], [7.225, 4.536, 0.193], [6.096, 6.064, 3.561], [9.645, 6.805, 6.974], [6.138, 0.365, 6.64], [2.556, 3.314, 4.667], [8.846, 3.456, 3.382], [9.55, 7.512, 10.349], [3.822, 1.398, 9.6], [4.71, 6.757, 0.851], [5.561, 8.958, 4.423], [10.211, 10.723, 3.51], [10.638, 2.327, 6.244], [0.758, 10.005, 6.461], [5.917, 3.274, 5.55]], "O": [[1.461, 0.461, 10.144], [4.753, 7.267, 2.732], [10.723, 8.533, 7.122], [1.117, 9.858, 4.595], [0.36, 6.503, 9.343], [1.749, 7.504, 3.137], [10.388, 4.462, 3.389], [4.474, 0.328, 7.806], [5.239, 4.562, 4.135], [2.426, 6.041, 7.364], [7.239, 8.113, 3.294], [1.3, 1.934, 4.793], [5.51, 8.432, 0.471], [2.573, 9.522, 6.708], [5.68, 5.788, 10.243], [0.228, 8.71, 0.027], [9.677, 1.783, 3.184], [7.188, 0.021, 8.218], [7.392, 5.087, 9.0], [6.579, 5.806, 1.637], [5.934, 3.326, 0.813], [2.074, 4.946, 4.036], [4.435, 4.613, 8.364], [2.997, 9.396, 1.4], [2.186, 8.572, 8.975], [8.856, 7.688, 8.697], [9.257, 0.555, 9.923], [9.766, 2.519, 7.99], [4.305, 1.077, 0.9], [0.781, 10.334, 2.297], [7.923, 5.551, 3.946], [3.134, 6.852, 10.652], [5.559, 1.824, 9.47], [7.075, 2.268, 6.906], [8.743, 10.323, 2.288], [3.444, 2.586, 3.155], [2.83, 2.366, 8.319], [1.276, 3.689, 6.502], [7.849, 2.895, 9.675], [4.719, 7.473, 8.247], [10.112, 0.524, 5.55], [5.211, 9.311, 6.443], [3.762, 9.392, 4.156], [6.738, 10.712, 0.359], [1.085, 5.244, 1.316], [1.904, 4.665, 9.382], [9.321, 3.267, 5.489], [9.488, 9.098, 4.337], [3.833, 3.685, 6.043], [9.979, 6.952, 2.556], [7.122, 2.893, 4.18], [8.186, 7.296, 6.086], [6.557, 4.691, 6.781], [5.662, 7.19, 5.081], [6.863, 10.315, 5.099], [5.101, 1.569, 5.532], [3.864, 10.103, 9.867], [9.296, 5.573, 10.746], [8.184, 8.172, 0.615], [10.457, 6.561, 5.193], [3.063, 2.91, 10.764], [10.759, 2.933, 10.452], [0.67, 0.73, 7.651], [8.34, 3.767, 1.61], [9.402, 5.053, 7.538], [5.707, 9.979, 2.601], [3.967, 4.973, 1.619]], "Ti": [[7.377, 9.417, 1.697], [10.679, 1.385, 9.381], [1.837, 9.537, 10.606], [2.732, 4.104, 7.66], [2.194, 9.187, 3.173], [2.194, 6.645, 8.987], [8.083, 3.698, 7.898], [7.371, 0.975, 9.752], [4.743, 10.106, 1.018], [5.678, 5.779, 8.293], [0.769, 5.894, 3.052]]}}, "structure_relaxed_by_dft": {"cubic_cell_side_angstrom": 10.774, "positions_angstrom": {"Nb": [[0.337, 4.716, 10.485], [4.123, 3.154, 1.444], [9.017, 7.345, 4.092], [3.926, 9.192, 7.978], [7.235, 4.519, 0.195], [6.091, 6.053, 3.563], [9.617, 6.834, 6.996], [6.14, 0.357, 6.642], [2.562, 3.334, 4.657], [8.838, 3.479, 3.418], [9.548, 7.512, 10.368], [3.837, 1.385, 9.598], [4.727, 6.754, 0.849], [5.552, 8.957, 4.419], [10.221, 10.752, 3.507], [10.663, 2.323, 6.24], [0.76, 10.002, 6.473], [5.906, 3.314, 5.575]], "O": [[1.483, 0.45, 10.136], [4.752, 7.269, 2.73], [10.706, 8.553, 7.162], [1.111, 9.884, 4.6], [0.338, 6.494, 9.357], [1.728, 7.525, 3.12], [10.382, 4.506, 3.428], [4.485, 0.289, 7.815], [5.228, 4.532, 4.098], [2.471, 6.058, 7.379], [7.245, 8.117, 3.311], [1.278, 1.969, 4.767], [5.525, 8.437, 0.483], [2.564, 9.498, 6.699], [5.742, 5.829, 10.243], [0.245, 8.69, 0.027], [9.669, 1.809, 3.202], [7.198, 0.026, 8.216], [7.373, 5.004, 8.991], [6.567, 5.806, 1.648], [5.927, 3.333, 0.784], [2.086, 4.965, 4.019], [4.448, 4.611, 8.405], [3.0, 9.403, 1.401], [2.189, 8.567, 8.977], [8.816, 7.686, 8.727], [9.283, 0.517, 9.9], [9.789, 2.515, 8.005], [4.325, 1.079, 0.888], [0.796, 10.378, 2.292], [7.918, 5.56, 3.968], [3.147, 6.852, 10.648], [5.573, 1.82, 9.458], [7.079, 2.311, 6.937], [8.743, 10.348, 2.304], [3.447, 2.588, 3.163], [2.872, 2.354, 8.302], [1.305, 3.685, 6.515], [7.902, 2.858, 9.718], [4.756, 7.495, 8.249], [10.117, 0.541, 5.552], [5.189, 9.329, 6.409], [3.749, 9.409, 4.145], [6.751, 10.714, 0.36], [1.077, 5.244, 1.297], [1.88, 4.652, 9.364], [9.337, 3.296, 5.524], [9.505, 9.119, 4.332], [3.842, 3.716, 6.04], [9.975, 6.956, 2.563], [7.134, 2.917, 4.211], [8.165, 7.332, 6.091], [6.518, 4.752, 6.74], [5.648, 7.184, 5.081], [6.855, 10.321, 5.087], [5.107, 1.587, 5.58], [3.867, 10.093, 9.876], [9.288, 5.569, 10.747], [8.203, 8.165, 0.659], [10.456, 6.603, 5.232], [3.066, 2.902, 10.755], [0.002, 2.907, 10.471], [0.691, 0.742, 7.641], [8.342, 3.795, 1.637], [9.392, 5.065, 7.546], [5.707, 9.984, 2.6], [3.976, 4.961, 1.596]], "Ti": [[7.381, 9.432, 1.709], [10.703, 1.366, 9.391], [1.847, 9.532, 10.614], [2.749, 4.111, 7.672], [2.182, 9.208, 3.181], [2.181, 6.643, 9.003], [8.136, 3.654, 7.897], [7.386, 0.977, 9.759], [4.745, 10.102, 1.007], [5.702, 5.769, 8.282], [0.771, 5.898, 3.028]]}}, "run_times": ["melt and quench on the learned potential PET-MAD-S 1.6 (with VASP's single points, to correct its pressure), 5 runs (96 to 99 atoms): 7,840 to 8,962 s each on 4 vCPUs (AMD EPYC).", "r²SCAN+rVV10 relaxation in VASP, 6 runs (96 to 99 atoms): 415 to 1,875 s each on 16 vCPUs (AMD EPYC, Intel Xeon).", "r²SCAN response to a field in VASP, 4 runs (96 to 99 atoms): 1,986 to 3,618 s each on 16 vCPUs (AMD EPYC, Intel Xeon).", "r²SCAN+rVV10 force constants in VASP, 4 runs (96 to 99 atoms): 623 to 2,877 s each on 16 vCPUs (AMD EPYC, Intel Xeon).", "r²SCAN+rVV10 elastic constants in VASP, 5 runs (96 to 99 atoms): 1,219 to 2,781 s each on 16 vCPUs (AMD EPYC, Intel Xeon).", "HSE06 levels in VASP, 4 runs (96 to 99 atoms): 202 to 334 s each on 16 vCPUs (AMD EPYC, Intel Xeon).", "r²SCAN optical spectrum in VASP, 4 runs (96 to 99 atoms): 692 to 1,001 s each on 16 vCPUs (AMD EPYC, Intel Xeon).", "melt and quench on the learned potential PET-MAD-S 1.6 (96 atoms): 3,905 s on 4 vCPUs (Intel Xeon).", "r²SCAN+rVV10 elastic constants in VASP, with no result: 1,165 s on 16 vCPUs (AMD EPYC)."]}